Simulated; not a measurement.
{"formula": "OsP4", "space_group": "P-1", "property": "surface energy and band edges", "of": {"face": "(2 2 -1)", "termination": "2 P, with Os3P8 at 0.19 Å beneath it as cut"}, "method": {"name": "r²SCAN on a slab, with HSE06 for the band edges that are marked so", "program": "dft", "known_error": "In our tests on ten faces, ionisation energies were on average 0.4 eV off in HSE06 and 0.8 in r²SCAN, and up to 1.1 and 1.7 too low (MgO), and seven faces' affinities 0.3 and 0.4 eV off on average, and up to 0.9 and 1.2; the surface energy is untested."}, "notes": ["The band edges are the crystal's own, and leave out the face's states in the gap.", "The cut breaks 9.2 Os–P (2.33 to 2.42 Å) and 4.6 P–P (2.20 to 2.25 Å) bonds per nm², for the two new faces together.", "The slab is bare and stoichiometric. A learned potential (PET-OMat) chose its cut and starting positions, from which r²SCAN relaxed it, with its middle held. A reconstruction may have been missed.", "The values leave out spin–orbit coupling.", "The remaining notes are on the crystal's structure and ground state.", "The gap in r²SCAN is typically 20 to 30% too narrow, by our tests."], "structure": {"cell": {"a": 4.735, "b": 7.177, "c": 7.567, "alpha": 111.22, "beta": 90.36, "gamma": 100.45}, "sites": [["Os", "1a", 0, 0, 0], ["Os", "2i", 0.0594, 0.6281, 0.3284], ["P", "2i", 0.1788, 0.1615, 0.7849], ["P", "2i", 0.2057, 0.7037, 0.8767], ["P", "2i", 0.2724, 0.4271, 0.4509], ["P", "2i", 0.3412, 0.9138, 0.5611], ["P", "2i", 0.3915, 0.1701, 0.2311], ["P", "2i", 0.4008, 0.6334, 0.1007]], "relaxed_in": "r²SCAN", "starting_structure": "a calculated one from the Materials Project", "slab": {"atoms": 135, "thickness_A": 16.2, "surface_cell": {"a": 9.29, "b": 14.21, "gamma": 81.8}}}, "values": {"surface_energy_J_per_m2": 1.8, "ionisation_energy_eV": 5.4, "electron_affinity_eV": 3.93, "ionisation_energy_hse06_eV": 5.67, "electron_affinity_hse06_eV": 3.67, "gap_at_face_eV": 0.36, "filled_surface_states_above_valence_top_eV": 0.22, "empty_surface_states_below_conduction_bottom_eV": 0.9, "tensile_surface_stress_averaged_over_directions_N_per_m": 0.7, "outer_atoms_move_out_from_slab_middle_A": {"P": 0.05}}, "ground_state": {"method": "r²SCAN", "program": "dft", "energy_above_hull_meV_per_atom": 0, "magnetic_order": "none"}, "notes_on_the_results": {"notes": ["The band edges in HSE06 rest on its gap for the crystal, of 1.99 eV. In our tests on eight semiconductors of Ru or Ir, HSE06's gaps were 0.3 eV wider than measured on average, and r²SCAN's were the nearer in six."]}, "run_times": {"this_property": ["The learned potential PET-OMat, first guess at the structure, which DFT may not use (15 atoms): 8 s on 4 vCPUs (AMD EPYC).", "The learned potential PET-OMat, screening and relaxations of candidate slabs, 3 runs (at most 128 atoms): from 86 s (1 face) to 9.0 min (18 faces) on 16 vCPUs, summing to 12 min.", "r²SCAN relaxation in a fixed cell, 8 runs (cell with vacuum): from 26 s (60 atoms, 4 k-points, 7 steps) to 1.8 min (90 atoms, 20 k-points, 6 steps) on 16 vCPUs (AMD EPYC), summing to 8.8 min.", "r²SCAN single point, 12 runs: from 6 s (15 atoms, 152 k-points) to 2.2 min (90 atoms, 42 k-points, cell with vacuum) on 16 vCPUs (AMD EPYC), summing to 11 min.", "HSE06 single point with band energies (15 atoms, 72 k-points, bands at 8 k-points): 28 s on 16 vCPUs (AMD EPYC).", "r²SCAN single point with band energies, 2 runs (15 atoms, bands at 1 k-point): 11 s (40 k-points) and 13 s (72 k-points) on 4 vCPUs (AMD EPYC).", "r²SCAN single point with band energies (135 atoms, 8 k-points, bands at 14 k-points, cell with vacuum): 2.7 min on 16 vCPUs (AMD EPYC).", "HSE06 single point, 3 runs (cell with vacuum): from 2.1 min (60 atoms, 9 k-points) to 3.4 min (90 atoms, 4 k-points) on 16 vCPUs (AMD EPYC), summing to 8.6 min.", "Together these used 12 vCPU-hours.", "These runs were for 3 cuts of its faces together."]}}